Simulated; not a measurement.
{"formula": "Mg2MnWO6", "space_group": "R3", "property": "surface energy and band edges", "of": {"face": "(1 0 -1 7)", "terminations": ["half a plane of O, with Mn0.5O0.5 (out of MgMnO) at 0.47 Å, half a plane of W at 1.19 Å, half a plane of MgO2 at 1.34 Å, O at 1.83 Å, half a plane of O at 2.05 Å, Mg0.5MnO (out of MgMnO) at 2.29 Å, half a plane of O at 2.57 Å and W at 3.02 Å beneath it as cut", "half a plane of O, with 0.5 Mg (out of MgMnO) at 0.32 Å, half a plane of O at 0.51 Å, half a plane of MgO2 at 1.23 Å, half a plane of W at 1.37 Å, O at 1.83 Å, MgMn0.5O0.5 (out of MgMnO) at 2.12 Å, O at 2.34 Å, half a plane of O at 2.57 Å and MgO2 at 3.06 Å beneath it as cut"]}, "method": {"name": "r²SCAN+U (U = 1.7 eV on Mn and 3 eV on W) on a slab", "program": "dft"}, "notes": ["The cut isn't flat, but goes round some atoms.", "The cut breaks 11.8 Mg–O (2.08 to 2.19 Å), 10.1 Mn–O (2.06 to 2.34 Å) and 1.7 W–O (1.99 Å) bonds per nm², for the two new faces together.", "The slab's two sides differ, so its energy and stress are their means, and any pair of numbers is in the order of the terminations.", "With a U, the d or f electrons at a face may have several states, and no other was sought.", "The slab is bare and stoichiometric. A learned potential (PET-OMat) chose its cut.", "The values leave out spin–orbit coupling.", "The remaining notes are on the crystal's structure and ground state.", "In our tests on oxides of divalent Mn or Ni, the gap in r²SCAN with a U was mostly too narrow, by up to 1.8 eV.", "With spin–orbit coupling a gap in r²SCAN+U is usually too narrow, so it needn't be nearer the real one than the gap without.", "r²SCAN+U can choose the wrong magnetic order, or give one to a crystal that really has none."], "caution": "Some of these results are doubtful; see the notes after them.", "structure": {"cell": {"a": 5.182, "c": 14.025}, "sites": [["Mg", "3a", 0, 0, 0], ["Mg", "3a", 0, 0, 0.4999], ["Mn", "3a", 0, 0, 0.2167], ["W", "3a", 0, 0, 0.7035], ["O", "9b", 0.0035, 0.6424, 0.4338], ["O", "9b", 0.0077, 0.291, 0.6093]], "relaxed_in": "r²SCAN+U (U = 1.7 eV on Mn and 3 eV on W)", "starting_structure": "a calculated one from the Materials Project", "slab": {"atoms": 180, "thickness_A": 16.5, "surface_cell": {"a": 5.18, "b": 22.94, "gamma": 90.0}}}, "values": {"mean_surface_energy_J_per_m2": null, "ionisation_energy_eV": null, "electron_affinity_eV": null}, "ground_state": {"method": "r²SCAN+U", "program": "dft", "energy_above_hull_meV_per_atom": 17, "magnetic_order": "antiferromagnetic"}, "notes_on_the_results": {"notes": ["As cut, the slab has an electric field inside, from a polar cut or from charge that passes between its sides, and it wasn't relaxed. Another termination of this face needn't have one. Such a field tilts a slab's levels, and makes its energy depend on its thickness. So its figures are unreliable, and none is given as a value."], "on_the_method": {"known_error": "None applies, since it gives no value."}}, "run_times": {"this_property": ["The learned potential PET-OMat, first guess at the structure, which DFT may not use (20 atoms): 14 s on 4 vCPUs (AMD EPYC).", "The learned potential PET-OMat, screening and relaxations of candidate slabs, 10 runs: from 7 s (at most 96 atoms) to 9.3 min (at most 200 atoms, 7 faces) on 16 vCPUs, summing to 24 min.", "r²SCAN+U single point, 21 runs (spin-polarised): from 17 s (20 atoms, 84 k-points) to 11 min (120 atoms, 44 k-points, cell with vacuum) on 16 vCPUs, summing to 77 min.", "r²SCAN+U single point, 4 runs (20 atoms, spin-polarised): from 34 s (56 k-points) to 45 s (72 k-points) on 4 vCPUs (Intel Xeon), summing to 2.5 min.", "r²SCAN+U single point, 3 runs (180 atoms, spin-polarised, cell with vacuum): from 13 min to 18 min (both of those: 28 k-points) on 32 vCPUs, summing to 44 min.", "r²SCAN+U relaxation in a fixed cell, 2 runs (spin-polarised, cell with vacuum): 5.1 min (120 atoms, 4 k-points, 6 steps) and 22 min (180 atoms, 6 k-points, 9 steps) on 16 vCPUs.", "r²SCAN+U single point with band energies (180 atoms, 8 k-points, bands at 17 k-points, spin-polarised, cell with vacuum): 12 min on 16 vCPUs (AMD EPYC).", "r²SCAN+U single point with band energies (20 atoms, 32 k-points, bands at 1 k-point, spin-polarised): 21 s on 4 vCPUs (Intel Xeon).", "HSE06 single point with band energies (20 atoms, 32 k-points, bands at 5 k-points, spin-polarised): 45 s on 16 vCPUs (AMD EPYC).", "HSE06 single point (120 atoms, 4 k-points, spin-polarised, cell with vacuum): 10 min on 16 vCPUs (AMD EPYC).", "Together these used 64 vCPU-hours.", "These runs were for 6 cuts of its faces together."]}}